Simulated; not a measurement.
{"formula": "V3Se3Te", "space_group": "C2/m", "property": "random alloy", "of": {"alloy": "V3(Se1-xTex)4", "x": 0.25}, "method": {"name": "r²SCAN on a special quasirandom cell of 56 atoms, at 0 K and without the entropy of mixing", "program": "The DFT code, and icet 4.0 for the arrangement", "known_error": "We have no test on such alloys, and in our tests on eight alloys of two metals, the mixing energy missed the measured or fitted one by 17 meV per atom on average, and by 48 in Cu–Au."}, "notes": ["In our tests on metals, r²SCAN made strong magnets' moments 14% too large on average, and gave moments to many that have no magnetic order, which can also shift a mixing energy.", "Without a U, r²SCAN's gap in a compound with moments on an open d shell can be several times too narrow, or missing.", "The distances are means over each shared site's 4 or 5 nearest atoms.", "Te is spread evenly over 2 kinds of site, though real atoms may prefer one.", "The formation energy is relative to bcc V, trigonal Se and trigonal Te."], "values": {"mixing_energy_meV_per_atom": 23.4, "interaction_parameter_eV_per_shared_site": 0.219, "formation_energy_eV_per_atom": -0.911, "net_spin_moment_μB_per_atom": 0.0, "mean_sizes_of_spin_moments_in_atomic_spheres_μB": {"V": 1.96}, "density_g_per_cm3": 5.94, "volume_Å3_per_atom": 20.65, "volume_above_vegards_law_percent": 0.3, "mean_nearest_neighbour_distances_Å": {"V–Se": 2.6, "V–Te": 2.74}}, "structure": {"cell": {"a": 13.596, "b": 3.679, "c": 6.503, "beta": 117.24}, "sites": [["V", "2a", 0, 0, 0], ["V", "4i", 0.256, 0, 0.2904], [{"Se": 0.75, "Te": 0.25}, "4i", 0.115, 0, 0.4478], [{"Se": 0.75, "Te": 0.25}, "4i", 0.3648, 0, 0.0267]], "relaxed_in": "r²SCAN", "starting_structure": "one between the relaxed V3Se4 and V3Te4, both begun in the structure of V3Se4, which is a measured one from the Crystallography Open Database"}, "ground_state": {"method": "r²SCAN", "program": "dft", "energy_above_hull_meV_per_atom": 31}, "notes_on_the_results": {"notes": ["Among measured and predicted phases the hull is of V3Se4 (C2/m), VSe (P6_3/mmc) and VTe2 (Pa-3), and lies 8 meV per atom below the end members in this structure, from which the mixing energy is taken.", "The mixing energy takes the end members on the cell's own k-points, and would be 23.4 meV per atom with them on their usual meshes. In our tests on small cells of metals, the k-points left errors of up to 4 meV per atom in the mixing energy.", "The cell's spins were started in the antiferromagnetic order that was found for V3Se4. Another cell, which was started in V3Te4's order, gave a mixing energy of 34.6 meV per atom, at x = 0.25. No other start was tried, so a lower state may exist, and a real alloy's spins may be disordered. The mixing energy is taken from each end member's own lowest state, which for V3Te4 is ferromagnetic.", "The structure is the supercell's average, in V3Se4's symmetry, and the atoms lie up to 0.23 Å from its sites. A learned potential took the relaxation's first steps, and DFT finished it."]}, "run_times": {"this_property": ["r²SCAN single point, 2 runs (7 atoms): 8 s (80 k-points, spin-polarised) and 12 s (384 k-points, light settings) on 4 vCPUs (AMD EPYC).", "r²SCAN single point, 33 runs (spin-polarised): from 5 s (7 atoms, 384 k-points, light settings) to 42 s (14 atoms, 480 k-points) on 16 vCPUs (AMD EPYC), summing to 7.0 min.", "r²SCAN relaxation, 8 runs (spin-polarised): from 10 s (7 atoms, 288 k-points, 2 steps) to 40 s (14 atoms, 180 k-points, 7 steps) on 16 vCPUs (AMD EPYC), summing to 3.1 min.", "r²SCAN single point with band energies, 3 runs (14 atoms, 480 k-points, spin-polarised): from 37 s (bands at 30 k-points) to 86 s (bands at 484 k-points) on 16 vCPUs (AMD EPYC), summing to 2.7 min.", "The learned potential PET-OMat, first guess at the structure, which DFT may not use (7 atoms): 7 s on 4 vCPUs (Intel Xeon).", "r²SCAN single point, 2 runs (7 atoms): 16 s (60 k-points, spin-polarised) and 18 s (288 k-points, light settings) on 4 vCPUs (Intel Xeon).", "r²SCAN single point, 29 runs (spin-polarised): from 6 s (14 atoms, 144 k-points, light settings) to 13 min (63 atoms, 80 k-points) on 16 vCPUs, summing to 36 min.", "r²SCAN relaxation, 7 runs (spin-polarised): from 23 s (7 atoms, 240 k-points, 6 steps) to 14 min (63 atoms, 48 k-points, 4 steps) on 16 vCPUs, summing to 28 min.", "r²SCAN single point with band energies (7 atoms, 640 k-points, bands at 372 k-points, spin-polarised): 45 s on 16 vCPUs (Intel Xeon).", "The learned potential PET-OMat, relaxations of the shaken end members, with the choice of their supercell, 2 runs: 45 s (56 atoms) and 51 s (63 atoms) on 4 vCPUs (AMD EPYC).", "icet and the learned potential PET-OMat, search for a special quasirandom structure, and its relaxation to start DFT from, 2 runs: 77 s (63 atoms) and 83 s (56 atoms) on 4 vCPUs (AMD EPYC).", "r²SCAN relaxation, unconverged (63 atoms, 48 k-points, spin-polarised, 7 steps): 29 min on 16 vCPUs (Intel Xeon).", "Together these used 29 vCPU-hours.", "Its runs, timed or not, include those on its pure end members."]}}